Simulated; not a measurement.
{"formula": "HfTiO4", "space_group": "P-1", "property": "Raman spectrum", "method": {"name": "harmonic modes at Γ, from force constants, Born charges and Raman tensors by perturbation theory in r²SCAN, with Placzek's formula for a powder's areas at 532 nm and 300 K, off resonance", "program": "The DFT code, with our own scripts for the modes, their symmetries and their areas", "known_error": "In our tests on 40 insulators, half of 110 measured Raman lines were met within 1.4%, and nine in ten within 7%; the line of largest area was the one that is measured strongest in 8 of 10 crystals (whose spectra we took from memory), and no efficiency was set against a measured one."}, "notes": ["Strongest means of largest area. Widths aren't calculated, and a narrow line may stand taller.", "Only a few kinds of bond are examined in naming a mode's motion, so it may also stretch others.", "The values leave out spin–orbit coupling.", "The remaining notes are on the crystal's structure and ground state.", "In a wide-gap oxide of Ti, V, Nb, Ta, Mo or W, the gap in r²SCAN is typically 0 to 15% below the measured edge of absorption, by our tests."], "caution": "Some of these results are doubtful; see the notes after them.", "values": {"lines_allowed_by_symmetry": 18, "strongest_line_cm-1": 799, "strongest_line_percent_of_area": 12, "strongest_line_efficiency_1e-9_per_cm_per_sr": 240, "total_efficiency_1e-9_per_cm_per_sr": 2000, "lines": [{"frequency_cm-1": 109, "symmetry": "Ag", "area_percent_of_strongest": 42, "kinetic_energy_and_motion": "Hf 69%, O 27%"}, {"frequency_cm-1": 121, "symmetry": "Ag", "area_percent_of_strongest": 52, "kinetic_energy_and_motion": "Hf 71%, O 15%"}, {"frequency_cm-1": 136, "symmetry": "Ag", "area_percent_of_strongest": 39, "kinetic_energy_and_motion": "Hf 90%"}, {"frequency_cm-1": 186, "symmetry": "Ag", "area_percent_of_strongest": 48, "kinetic_energy_and_motion": "O 52%, Hf 34%"}, {"frequency_cm-1": 245, "symmetry": "Ag", "area_percent_of_strongest": 57, "kinetic_energy_and_motion": "Ti 74%, O 20%"}, {"frequency_cm-1": 269, "symmetry": "Ag", "area_percent_of_strongest": 43, "kinetic_energy_and_motion": "O 86%"}, {"frequency_cm-1": 297, "symmetry": "Ag", "area_percent_of_strongest": 56, "kinetic_energy_and_motion": "O 49%, Ti 43%"}, {"frequency_cm-1": 346, "symmetry": "Ag", "area_percent_of_strongest": 43, "kinetic_energy_and_motion": "O 81%, Ti 17%"}, {"frequency_cm-1": 365, "symmetry": "Ag", "area_percent_of_strongest": 31, "kinetic_energy_and_motion": "O 68%, Ti 29%"}, {"frequency_cm-1": 376, "symmetry": "Ag", "area_percent_of_strongest": 54, "kinetic_energy_and_motion": "O 90%"}, {"frequency_cm-1": 437, "symmetry": "Ag", "area_percent_of_strongest": 22, "kinetic_energy_and_motion": "O 53%, Ti 38%"}, {"frequency_cm-1": 468, "symmetry": "Ag", "area_percent_of_strongest": 31, "kinetic_energy_and_motion": "O 88%"}, {"frequency_cm-1": 526, "symmetry": "Ag", "area_percent_of_strongest": 30, "kinetic_energy_and_motion": "O 97%; stretches Ti–O"}, {"frequency_cm-1": 556, "symmetry": "Ag", "area_percent_of_strongest": 27, "kinetic_energy_and_motion": "O 95%"}, {"frequency_cm-1": 617, "symmetry": "Ag", "area_percent_of_strongest": 30, "kinetic_energy_and_motion": "O 92%; stretches Ti–O"}, {"frequency_cm-1": 643, "symmetry": "Ag", "area_percent_of_strongest": 50, "kinetic_energy_and_motion": "O 91%; stretches Ti–O"}, {"frequency_cm-1": 676, "symmetry": "Ag", "area_percent_of_strongest": 74, "kinetic_energy_and_motion": "O 96%; stretches Ti–O"}, {"frequency_cm-1": 799, "symmetry": "Ag", "area_percent_of_strongest": 100, "kinetic_energy_and_motion": "O 97%; stretches Ti–O"}], "optical_modes_by_where_symmetry_allows_them": {"Raman": "18Ag", "infrared": "15Au"}, "mean_electronic_permittivity": 5.32}, "structure": {"cell": {"a": 4.88, "b": 5.021, "c": 5.354, "alpha": 94.65, "beta": 92.22, "gamma": 94.22}, "sites": [["Hf", "2i", 0.0248, 0.2801, 0.2184], ["Ti", "2i", 0.473, 0.2427, 0.6911], ["O", "2i", 0.218, 0.0831, 0.8826], ["O", "2i", 0.2474, 0.5915, 0.0779], ["O", "2i", 0.2557, 0.524, 0.5628], ["O", "2i", 0.291, 0.0434, 0.3849]], "relaxed_in": "r²SCAN", "starting_structure": "an ordered model of a disordered alloy, made by putting other elements into a structure from the Materials Project or the Crystallography Open Database and relaxing it with the learned potential PET-OMat"}, "ground_state": {"method": "r²SCAN", "program": "dft", "energy_above_hull_meV_per_atom": 16, "magnetic_order": "none"}, "notes_on_the_results": {"notes": ["The line at 676 cm⁻¹ is 74% as strong as the strongest, so the calculation's error could make them change places.", "In the vibration at 799 cm⁻¹, with the largest move of an atom taken as 0.1 Å, the first-order changes of length include +0.03 to +0.12 Å for Ti–O (1.82 to 1.99 Å long, and changing most at 1.82) and −0.09 to −0.01 Å for Hf–O (2.05 to 2.33 Å long, and changing most at 2.05).", "A separate calculation of its harmonic spectrum, by frozen waves, found no imaginary mode at its own wavevectors."]}, "run_times": {"this_property": ["r²SCAN DFPT Γ-point phonons, permittivity and Born charges with their ground state (12 atoms, 80 k-points, further k-points of its own for the field's response): 1.7 min on 4 vCPUs (Intel Xeon Platinum 8488C).", "r²SCAN DFPT Raman tensors and χ⁽²⁾ with their ground state (12 atoms, 36 k-points, 4×4×4 k-mesh for the density and further k-points of its own for the field's response): 49 s on 16 vCPUs (AMD EPYC).", "Together these used 20 vCPU-minutes."]}}